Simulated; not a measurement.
{"property": "binding of a point defect to a dislocation", "host": "GaP", "host_structure": "zinc-blende", "dislocation": "30° Shockley partial", "burgers_vector": "1/6⟨112⟩, 2.23 Å long", "line": "⟨110⟩", "glide_plane": "{111}", "core": "P core", "form": "glide set, with its core atoms paired along the line", "defect": "Si in place of Ga", "series": ["Substitutes for Ga, and its vacancy, at the 30° Shockley partial (P core) in GaP, by defect", "Si in place of Ga at the dislocations of GaP, by dislocation"], "definition": "The defect's energy in the perfect crystal less that at its best place found at the core, each over the same cell without it, so that a positive value means attraction. The defect is defined by the atoms added and removed, and may take any shape. The main value has the Fermi level at the middle of each method's own gap, and on each side the charge that HSE06 makes stable there, among those found. The cores' own bands keep their filling.", "cell": "A periodic cell of 576 atoms, 15.4 Å long along the line, has two straight dislocations of opposite sign, joined by a ribbon of intrinsic stacking fault. Each lies 19 Å from the nearest other, and the cell was strained to cancel its mean stress, except along the line. The two cores are chemically unlike, and can carry opposite charges, which shifts each one's electrostatic potential. One dislocation takes the defect.", "method": "Plane-wave PAW DFT in our DFT code, at 0 K, with no vibrations or spin–orbit coupling. Every run has a cutoff of 330 eV (the middle of its fade, and below the program's default for many elements) and Gaussian smearing of 0.01 eV. r²SCAN relaxed the structures, at its own lattice. The values in HSE06 and a dielectric-dependent r²SCAN hybrid (10.7% exact exchange, which is 1/ε∞ in r²SCAN) are single points on those. Each supercell's energy follows our DFT code's search for lower electronic states, magnetic ones included. The reference is a perfect supercell of 576 atoms with the same length along the line. Forces are under 0.02 eV/Å, at the k-point (¼, ¼, ¼). Charged cells have Kumagai and Oba's correction, with r²SCAN's static permittivity (a mean of 11.4), and the two cells are aligned by the potential at the atoms farthest from the cores. A charge counts only where our own test finds its carriers bound to the defect, and not spread through the cell or along a core. A carrier that only a hybrid's own relaxation would trap is missed.", "search": "At the core the learned potential PET-MAD made 67 relaxations, from unlike sites and from random leaps. At each charge of the main search another learned potential relaxed 47 starts. DFT relaxed 23 structures: the lowest of those and some sites picked for their strain or bonding, and at other charges its own lowest and some with a bond opened. The perfect crystal was searched likewise, with 7 in DFT.", "known_errors": "This kind of calculation missed its small check against measurements. In Si, r²SCAN binds neutral O 44% and neutral B 90% more strongly than measured, and neutral Au 53% more weakly, though measurements average over sites. A weaker check of sites, mostly against images of nitride alloys, passed with 9 of 10: in eight cases in GaN, AlN and diamond (four from one experiment) r²SCAN puts the solute on the observed side of the core, as its size alone would, and in GaN it picks the dislocation that gathers more Al, but not the one that gathers more Mg. Binding energies in other hosts, and the charge levels, are unchecked. In 15 repeats, a cell with 1.8 times the atoms changed r²SCAN's binding by 0.025 eV (3%) on average, and by up to 0.08 eV (20%) for a charged dopant in GaAs. In 5, a longer line changed it by 0.016 eV (1%) on average. In 29 random cases, two searches from different seeds, one twice as wide and neither with exchanges of atoms, gave main values within 0.05 eV in 25. For a vacancy and an interstitial in SiC they differed by 0.6 and 0.7 eV (19 and 66%). In 6 cases the energy at some charge differed by over 0.1 eV, so the other charges and the levels are less sure. On 67 bindings in 14 semiconductors, r²SCAN in VASP differed by 0.024 eV (2%) on average, and at most by 0.18 eV (43%), for Cu in InP. That leaves out five in which VASP ended in another spin state, and those in which it gave no value. In 58 tests of r²SCAN, PBEsol and RPBE on small cells, these settings gave forces within 0.5% of those at 600 eV with the default cores.", "doubts": ["A charged defect's binding here includes the electrostatic potential of a charged line, which depends on the distance to the other core, and in a real crystal on its screening.", "Some of these results are doubtful; see the notes after them."], "charge": {"at_the_core": -1, "in_the_perfect_crystal": 1}, "binding_energy_eV": {"r²SCAN": 0.55, "HSE06": 0.28, "dielectric-dependent r²SCAN hybrid": 0.48}, "agreement": "All find attraction. They span 0.27 eV, or 62% of their mean size.", "by_charge": {"+1": {"r²SCAN at the core": "4 P at 2.24–2.28 Å, 0.0 μB", "r²SCAN in the perfect crystal": "4 P at 2.29 Å, 0.0 μB", "binding_eV": {"r²SCAN": 0.08, "HSE06": 0.09}}, "0": {"r²SCAN at the core": "4 P at 2.22–2.30 Å, 1.0 μB", "r²SCAN in the perfect crystal": "leaves electrons in a band"}, "−1": {"r²SCAN at the core": "4 P at 2.20–2.31 Å, 0.0 μB", "r²SCAN in the perfect crystal": "3 P at 2.28 Å, 0.0 μB, and metastable, as freeing carriers to a band gains 0.39 eV"}, "−3": {"r²SCAN at the core": "4 P at 2.19–2.30 Å, 0.0 μB, but not stable while the clean core is neutral, so the core itself may hold these carriers", "r²SCAN in the perfect crystal": "leaves electrons in a band"}}, "charge_levels": {"about": "Transitions between the charges that count, in eV above the perfect crystal's valence edge, so with no shallow, hydrogen-like ones. HSE06 has only the charges that r²SCAN makes stable in or near its gap, at the core or in the crystal. The core's are given only within the window in which the clean core stays neutral, as judged by the clean array's bands and by opening a bond to trap two carriers.", "r²SCAN": {"crystal's_gap": 1.85, "in_the_perfect_crystal": "none found", "window": [0.29, 1.0], "at_the_core": {"+1/−1": 0.69}, "binding_eV_with_the_Fermi_level_at_the_window's_ends": [0.08, 0.7]}, "HSE06": {"crystal's_gap": 2.23, "in_the_perfect_crystal": "none found", "window": [0.36, 1.34], "at_the_core": {"+1/−1": 1.02}, "binding_eV_with_the_Fermi_level_at_the_window's_ends": [0.09, 0.72]}}, "by_place": {"about": "r²SCAN's binding at each unlike place that it relaxed, with the charge +1 there and in the perfect crystal. It leaves out 1 where the defect didn't hold that charge or the other dislocation changed, which may be lower.", "columns": ["x from the core's middle (Å)", "y", "the clean site's volume (% over the crystal's)", "nearest atoms", "binding (eV)"], "rows": [[0.9, -6.2, -2.9, "4 P at 2.24–2.28 Å", 0.08], [5.2, 0.2, -1.7, "4 P at 2.24–2.30 Å", 0.01], [-8.6, 9.7, 0.2, "4 P at 2.29 Å", 0.01, "between the dislocations"], [-2.3, 0.2, 0.5, "4 P at 2.26–2.33 Å", -0.16], [1.9, 0.2, -0.3, "4 P at 2.26–2.32 Å", -0.16], [-0.2, -3.1, 1.0, "4 P at 2.27–2.32 Å", -0.16], [1.8, 0.2, 9.5, "4 P at 2.28–2.38 Å", -0.47]]}, "structures_in_r²SCAN": {"about": "Of the main states. Atoms are given in Å from the guest, with z along the line, and at the core y normal to {111}. The crystal's nearest neighbours are 2.36 Å apart. A Löwdin charge depends on its basis, and suits only a comparison of the two places.", "clean_core": {"period_ang": 7.71, "in_7.71_ang_of_line": {"rings_of_3_4_5_or_7_atoms": {"5": 3}, "atoms_without_their_four_usual_neighbours": {"P bonded to 3 Ga and 1 P": 2}}, "shortest_and_longest_bonds_ang": {"Ga–P": [2.31, 2.46], "P–P": [2.26, 2.26]}, "least_and_greatest_bond_angle_deg": [90, 126]}, "at_the_core": {"ang_from_the_core's_middle": 3.0, "side": "the extra half-plane's (compressed)", "clean_site's_Voronoi_volume_percent_over_the_crystal's": 0.5, "clean_site's_neighbours": {"P": 4}, "electron's_potential_energy_at_the_clean_site_over_the_far_atoms'_eV": -0.19, "nearest_atoms": "4 P at 2.20–2.31 Å", "ang_off_its_site": 0.19, "host_atoms_that_moved_over_0.3_bonds": 2, "Lowdin_charge_e": 0.47, "moment_added_to_the_cell_muB": 0.0, "charge_correction_eV": 0.06, "atoms": ["Si 0.00 0.00 0.00", "P -0.08 2.13 -0.54", "P -2.13 -0.78 0.21", "P 1.03 -0.73 1.90", "P 1.07 -0.81 -1.88", "Ga -3.24 0.06 -1.69", "Ga 3.25 0.05 1.74", "Ga -1.95 3.14 0.44", "Ga 2.01 3.11 -0.36", "Ga 1.09 -3.12 1.94", "Ga -2.19 -3.16 0.15", "Ga 1.12 -3.17 -1.91", "Ga 0.01 -0.08 -3.89", "Ga 3.28 0.03 -2.09", "Ga -3.24 0.04 2.21", "Ga -0.03 0.06 3.97"]}, "in_the_perfect_crystal": {"nearest_atoms": "4 P at 2.29 Å", "ang_off_its_site": 0.0, "host_atoms_that_moved_over_0.3_bonds": 0, "Lowdin_charge_e": 0.47, "moment_added_to_the_cell_muB": 0.0, "charge_correction_eV": 0.07, "atoms": ["Si 0.00 0.00 0.00", "P -2.15 -0.76 0.00", "P 0.00 2.29 0.00", "P 1.08 -0.76 1.87", "P 1.08 -0.76 -1.87", "Ga -1.12 3.13 1.95", "Ga -3.33 0.02 -1.95", "Ga -3.33 0.02 1.95", "Ga 3.35 0.02 1.91", "Ga -1.12 3.13 -1.95", "Ga 1.10 -3.16 -1.91", "Ga 2.25 3.13 0.00", "Ga 1.10 -3.16 1.91", "Ga 3.35 0.02 -1.91", "Ga -2.20 -3.17 0.00", "Ga -0.02 0.02 3.86", "Ga -0.02 0.02 -3.86"]}}, "notes_on_the_results": {"doubts": ["Atoms over two bonds from the defect moved by up to 1.5 Å, so the core has shifted or been rebuilt, and the value holds for one defect in each 15 Å of line."]}, "run_times": ["r²SCAN relaxation of the host alone in the dipole's cell, with a search for lower electronic states, in our DFT code (576 atoms): 46 s on one H200.", "a search of a defect's sites and shapes, with the learned potential PET-MAD, 2 runs (576 atoms): 246 to 263 s each on 16 vCPUs (AMD EPYC, Intel Xeon).", "r²SCAN relaxation of the defect in the dipole's cell, with a search for lower electronic states, in our DFT code, 23 runs (576 atoms): 42 to 148 s each on one H100.", "relaxations with a learned potential, and not DFT, 8 runs (576 atoms): 5 to 10 s each on one shared H100.", "r²SCAN relaxation of the host after the guest has left, in the dipole's cell, with a search for lower electronic states, in our DFT code, 4 runs (576 atoms): 62 to 71 s each on one H100.", "HSE06 single point of the defect in the dipole's cell, with a search for lower electronic states, in our DFT code, 3 runs (576 atoms): 87 to 92 s each on one H100.", "HSE06 single point of the host alone in the dipole's cell, with a search for lower electronic states, in our DFT code (576 atoms): 86 s on one H100.", "r²SCAN relaxation of carriers that the clean core traps, in the dipole's cell, with a search for lower electronic states, in our DFT code, 2 runs (576 atoms): 45 to 58 s each on one H200.", "HSE06 single point of carriers that the clean core traps, in the dipole's cell, with a search for lower electronic states, in our DFT code (576 atoms): 82 s on one H200.", "dielectric-dependent r²SCAN hybrid single point of the defect in the dipole's cell, with a search for lower electronic states, in our DFT code (576 atoms): 127 s on one H100.", "dielectric-dependent r²SCAN hybrid single point of the host alone in the dipole's cell, with a search for lower electronic states, in our DFT code (576 atoms): 116 s on one H200.", "r²SCAN relaxation of the host alone in the perfect supercell, with a search for lower electronic states, in our DFT code (576 atoms): 35 s on one H200.", "r²SCAN relaxation of the defect in the perfect supercell, with a search for lower electronic states, in our DFT code, 7 runs (576 atoms): 42 to 114 s each on one H100.", "HSE06 single point of the defect in the perfect supercell, with a search for lower electronic states, in our DFT code, 2 runs (576 atoms): 91 to 101 s each on one H100.", "HSE06 single point of the host alone in the perfect supercell, with a search for lower electronic states, in our DFT code (576 atoms): 79 s on one H200.", "dielectric-dependent r²SCAN hybrid single point of the defect in the perfect supercell, with a search for lower electronic states, in our DFT code (576 atoms): 126 s on one H100.", "dielectric-dependent r²SCAN hybrid single point of the host alone in the perfect supercell, with a search for lower electronic states, in our DFT code (576 atoms): 112 s on one H200."]}